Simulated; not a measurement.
{"formula": "NiPtAl", "space_group": "I4mm", "property": "relaxed structure and formation energy", "method": {"name": "r²SCAN", "program": "our DFT code", "known_error": "On alloys and other crystals with few anions or none in our tests, it missed measured formation enthalpies by 0.05 eV per atom and volumes by 1.5% on average. Its competing phases and elements may have used any of our builds. Put on one zero, their energies agreed within 0.13 meV per atom in nine of ten, but about one magnetic run in fifty ended in another state."}, "notes": ["A learned potential took the relaxation's first steps, and DFT finished it. No distortion of lower symmetry was looked for, except any that an order of spins or orbitals brings, so the crystal may be unstable against one.", "The values with spin–orbit coupling rest on a further run, with no atom moved. All the others leave it out. In our tests on six compounds, our DFT code and VASP differed by 0.01 eV per atom on average in the coupling's effect on the formation energy.", "The hull is built from a list of measured and predicted phases of these elements, in the same method. Most of those were relaxed by a learned potential and then loosely by DFT, which in a few left the potential's cell as it was.", "In our tests the cohesive energies of 22 transition metals missed by 0.4 eV per atom on average, and a compound carries its elements' errors in proportion.", "The states at the Fermi level are averaged over about 0.1 eV.", "The formation energy is relative to ferromagnetic fcc Ni, fcc Pt and fcc Al.", "Our list of phases has no other structure of this formula, so none was compared."], "values": {"formation_energy_eV_per_atom": -0.653, "energy_above_hull_meV_per_atom": 112, "cohesive_energy_eV_per_atom": 5.29, "band_gap_eV": 0.0, "states_at_fermi_level_per_eV_per_atom": 0.42, "unenhanced_sommerfeld_coefficient_mJ_per_K2_per_mol_of_atoms": 0.98, "density_g_per_cm3": 12.05, "volume_Å3_per_atom": 12.89, "magnetic_order": "none", "formation_energy_with_spin_orbit_eV_per_atom": -0.637, "band_gap_with_spin_orbit_eV": 0.0, "states_at_fermi_level_with_spin_orbit_per_eV_per_atom": 0.42, "dimensions_of_bonding": 3, "is_polar": true, "nearest_neighbours_Å": {"Ni–Al": 2.43, "Pt–Al": 2.58}, "neighbours": {"Ni": "4 Al at 2.43 Å, 5 Pt (4 at 2.69 and 1 at 2.93 Å) and 4 Ni at 2.87 Å", "Pt": "4 Al at 2.58 Å, 5 Ni (4 at 2.69 and 1 at 2.93 Å) and 4 Pt at 2.87 Å", "Al": "4 Ni at 2.43 Å, 4 Pt at 2.58 Å and 4 Al at 2.87 Å"}, "lowest_mixture_of_other_formulas": [{"formula": "Ni2PtAl", "space_group": "P4/mmm", "share_of_atoms": 0.667, "formation_energy_eV_per_atom": -0.592, "structure_is_by_analogy": true}, {"formula": "PtAl", "space_group": "P2_13", "share_of_atoms": 0.333, "formation_energy_eV_per_atom": -1.11, "structure_is_from": "the Materials Project"}], "energy_above_that_mixture_meV_per_atom": 112}, "structure": {"cell": {"a": 2.868, "c": 9.404}, "sites": [["Ni", "2a", 0, 0, 0], ["Pt", "2a", 0, 0, 0.3114], ["Al", "2a", 0, 0, 0.6417]], "relaxed_in": "r²SCAN", "before_relaxation": {"source": "a calculated one from the Alexandria database", "space_group": "I4mm", "cell": {"a": 2.903, "c": 9.463}, "sites": [["Ni", "2a", 0, 0, 0], ["Pt", "2a", 0, 0, 0.3108], ["Al", "2a", 0, 0, 0.6425]]}}, "notes_on_the_results": {"notes": ["No lower state came from starting with parallel or opposed spins."]}, "run_times": {"relaxation_and_ground_state": ["The learned potential PET-OMat, first guess at the structure, which DFT may not use (3 atoms): 9 s on 4 vCPUs (AMD EPYC).", "Our DFT code, r²SCAN single point, 8 runs: from 5 s (3 atoms, 800 k-points, light settings) to 24 s (6 atoms, 400 k-points, spin-polarised, light settings) on 4 vCPUs (Intel Xeon), summing to 99 s.", "Our DFT code, r²SCAN relaxation (3 atoms, 972 k-points, 5 steps): 9 s on 4 vCPUs (Intel Xeon).", "Our DFT code, r²SCAN relaxation (3 atoms, 6,561 k-points, 5 steps): 20 s on 16 vCPUs (Intel Xeon).", "Our DFT code, r²SCAN single point with band energies (3 atoms, 1,125 k-points, bands at 544 k-points): 15 s on 4 vCPUs (Intel Xeon).", "Our DFT code, r²SCAN single point with density of states (3 atoms, 4,000 k-points): 17 s on 4 vCPUs (Intel Xeon).", "Our DFT code, r²SCAN+SOC single point with density of states (3 atoms, 4,000 k-points): 26 s on 16 vCPUs (Intel Xeon).", "Together these used 22 vCPU-minutes."]}}